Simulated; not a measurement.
{"formula": "CoIn2", "space_group": "P4/mmm", "property": "plasma frequency and Fermi velocity", "method": {"name": "r²SCAN", "program": "The DFT code and BoltzTraP2 26.3.1", "known_error": "In our tests on 28 metals, its plasma frequencies missed the measured ones by 13% in the median and were mostly too high, most of all in the magnets Fe and FeSn, at 1.7 and 2.6 times the measured."}, "notes": ["BoltzTraP2 interpolated the bands from 163 irreducible k-points. The sums over the Fermi surface are at 300 K, without spin–orbit coupling. The plasma frequency is Drude's, unscreened. All electrons are taken to have one mean free path λ, which isn't calculated. Correlations that make electrons heavier are left out.", "These are the figures of the magnetic order that is given, and can change much with that order.", "The remaining notes are on the crystal's structure and ground state.", "r²SCAN puts the magnetic metals Cr, Fe and Co too low in energy beside many of their compounds, so one that has been made can seem unstable, most of all where that element is among its competing phases.", "r²SCAN can give a metal moments that are too large, or that the real one lacks, and can choose the wrong order."], "caution": "The crystal's structure or ground state is in some doubt; see the notes after the results.", "values": {"plasma_frequency_eV": 3.85, "rms_fermi_velocity_1e5_m_per_s": 3.54, "resistivity_times_mean_free_path_1e-16_ohm_m2": 13.3, "lowest_plasma_frequency_eV": 3.63, "highest_plasma_frequency_eV": 3.95, "resistivity_times_mean_free_path_along_best_axis_1e-16_ohm_m2": 12.4, "resistivity_times_mean_free_path_along_worst_axis_1e-16_ohm_m2": 15.7, "spin_polarisation_of_current_percent": 0}, "structure": {"cell": {"a": 4.469, "c": 2.933}, "sites": [["Co", "1a", 0, 0, 0], ["In", "2e", 0, 0.5, 0.5]], "relaxed_in": "r²SCAN", "starting_structure": "a calculated one from the Alexandria database"}, "ground_state": {"method": "r²SCAN", "program": "dft", "energy_above_hull_meV_per_atom": 53, "magnetic_order": "ferrimagnetic", "kind_of_order_is_decided_in_this_method": false}, "notes_on_the_results": {"notes": ["The plasma frequency is 3.95 eV in the ab plane and 3.63 along c, with a root mean square of 3.85.", "The resistivity times λ is 12.4 × 10⁻¹⁶ Ω m² in the ab plane and 15.7 along c, with a harmonic mean of 13.3.", "The mean plasma frequency is 2.72 eV for the majority spin and 2.72 eV for the minority spin, which add in squares. In these sums the two spins have 0.37 and 0.51 states per eV and atom, with root-mean-square velocities of 3.85 and 3.30 × 10⁵ m/s. With one relaxation time, the current's spin polarisation is 0%.", "The remaining notes are on the crystal's structure and ground state.", "The crystal's relaxation moved far from the starting structure.", "The crystal's relaxation began in space group I4/mcm with 6 atoms in the primitive cell, and ended within 0.03 Å of the higher symmetry of space group P4/mmm."]}, "run_times": {"this_property": ["r²SCAN single point with band energies, 3 runs (6 atoms, 768 k-points, spin-polarised): from 13 s (bands at 75 k-points) to 69 s (bands at 320 k-points) on 16 vCPUs, summing to 1.8 min.", "BoltzTraP2, band interpolation and Boltzmann transport, 2 runs (6 atoms, 6 bands): 8 s (75 irreducible k-points) and 9 s (163 irreducible k-points) on 4 vCPUs (AMD EPYC).", "Together these used 30 vCPU-minutes."]}}